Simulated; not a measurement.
{"formula": "Ce3PdIn11", "space_group": "P4/mmm", "property": "magnetic moments under pressure", "method": {"name": "r²SCAN, from cells of slightly less and more volume with the shape and atoms relaxed, at 0 K", "program": "dft", "known_error": "In our tests of r²SCAN on three strongly magnetic metals, the net moment's fall with pressure was within 12% of the measured one in two of them, but three times too small in YFe₂, and in 29 crystals whose d ln m/d ln V was 1 or more, another meta-GGA found no magnetic order in half, and typically differed by a factor of two in the rest."}, "notes": ["The remaining notes are on the crystal's structure and ground state.", "r²SCAN leaves the 4f electron of trivalent Ce at the Fermi level, which can make an insulator a metal. A partly filled 4f shell has several states in r²SCAN, and a calculation can end in one that is up to 0.1 eV per atom above the lowest.", "r²SCAN can give a metal moments that are too large, or that the real one lacks, and can choose the wrong order."], "caution": "Some of these results are doubtful; see the notes after them.", "values": {"log_moment_slope_with_log_volume": null, "hydrostatic_bulk_modulus_GPa": 60.5}, "structure": {"cell": {"a": 4.727, "c": 16.884}, "sites": [["Ce", "1a", 0, 0, 0], ["Ce", "2g", 0, 0, 0.2765], ["Pd", "1b", 0, 0, 0.5], ["In", "1c", 0.5, 0.5, 0], ["In", "2h", 0.5, 0.5, 0.2788], ["In", "4i", 0, 0.5, 0.1379], ["In", "4i", 0, 0.5, 0.4111]], "relaxed_in": "r²SCAN", "starting_structure": "a calculated one from the Open Quantum Materials Database"}, "ground_state": {"method": "r²SCAN", "program": "dft", "energy_above_hull_meV_per_atom": 3, "magnetic_order": "antiferromagnetic", "kind_of_order_is_decided_in_this_method": false}, "notes_on_the_results": {"notes": ["With 2% less and more volume (steps of 0.02 in ln V), and the shape and atoms relaxed, in the same magnetic order, the pressure changes by +1.27 and −1.15 GPa, which is a bulk modulus of 60.5 GPa. Each 1% of volume changes a by 0.34% and c by 0.32%.", "The integral of the spin density's size, which is 0.23 μB per atom, changes by −1.22% when squeezed and by +1.21% when stretched, but some spins turn over, so no slope is given.", "Its elastic constants didn't settle whether the structure is mechanically stable, and these results are for it with its symmetry kept.", "The remaining notes are on the crystal's structure and ground state.", "The magnetic order is undecided, since the lowest states are too close to rank with confidence."]}, "run_times": {"this_property": ["r²SCAN relaxation in a fixed cell, 5 runs (30 atoms, 128 k-points, spin-polarised): from 5.4 min (3 steps) to 8.1 min (5 steps) on 16 vCPUs (AMD EPYC), summing to 32 min.", "r²SCAN relaxation in a fixed cell (30 atoms, 128 k-points, spin-polarised, 3 steps): 17 min on 32 vCPUs (AMD EPYC).", "Together these used 18 vCPU-hours."]}}